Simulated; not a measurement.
{"formula": "Cs2PbHg2Te4", "space_group": "C2/m", "property": "refractive index and optical absorption", "method": {"name": "r²SCAN+rVV10 by independent particles, moved to HSE06's gap, without excitons, local fields, phonons or spin–orbit coupling", "program": "dft", "known_error": "In our tests on 54 crystals with direct gaps over 1.2 eV, it missed the refractive index measured below the gap by 3% on average, while Abbe numbers were about a quarter too high, and absorption near the edge was often only half the measured."}, "notes": ["If p, d or f levels of Pb, Hg and Te form a band edge, spin–orbit coupling mixes them, which can brighten a weak or forbidden transition, though not one that parity forbids, and can shrink the spread between polarisations.", "The onsets share the error of HSE06's gap. In our tests on 150 semiconductors to which it gave 1 to 4 eV, HSE06 missed the measured gap by 0.3 eV on average, and was up to about 1 eV too narrow in ionic ones.", "The remaining notes are on the crystal's structure and ground state.", "Without spin–orbit coupling, a narrow gap in r²SCAN+rVV10 of a compound of Sb, Te, Hg or Tl can be too wide as well as too narrow."], "caution": "Some of these results are doubtful; see the notes after them.", "values": {"refractive_index_at_long_wavelengths": 2.9, "electronic_permittivity": 8.41, "refractive_index_at_589_nm": 3.54, "refractive_index_at_589_nm_by_polarisation": {"at 4° from c": 3.22, "nearly perpendicular to the bc plane": 3.6, "along b": 3.79}, "birefringence_at_long_wavelengths": 0.276, "birefringence_at_589_nm": 0.566, "abbe_number": null, "onset_of_direct_absorption_at_1_per_μm_eV": 1.48, "onset_above_band_gap_eV": 0.39, "onset_of_direct_absorption_at_10_per_μm_eV": 2.29, "direct_absorption_at_589_nm_per_μm": 6.5, "efficiency_of_an_ideal_solar_cell_0.5_μm_thick_by_direct_absorption_percent": 21.3}, "structure": {"cell": {"a": 17.391, "b": 4.711, "c": 8.836, "beta": 108.78}, "sites": [["Cs", "4i", 0.1315, 0, 0.5665], ["Pb", "2a", 0, 0, 0], ["Hg", "4i", 0.3363, 0, 0.0245], ["Te", "4i", 0.2005, 0, 0.176], ["Te", "4i", 0.4896, 0, 0.2489]], "relaxed_in": "r²SCAN+rVV10", "starting_structure": "a calculated one from the Alexandria database"}, "ground_state": {"method": "r²SCAN+rVV10", "program": "dft", "energy_above_hull_meV_per_atom": 0, "magnetic_order": "none"}, "notes_on_the_results": {"notes": ["Every transition is moved up by 0.43 eV, which makes the least direct gap 1.40 eV, as in HSE06. The band gap in HSE06 is 1.10 eV, and without phonons nothing is absorbed between the two.", "The transition across r²SCAN+rVV10's least direct gap, at Γ, is forbidden or nearly so: its Kane energy 2|p|²/m is under 0.01 eV. The first transition at that point whose mean Kane energy is 1 eV or more lies 0.64 eV higher.", "Some polarisation reaches 1 per μm at 1.44 eV, and at 1.79 eV all of them do, a spread of 0.36 eV. The first polarisation lies at 10° from a and the last at 7° from c, 69° apart.", "Up to 8 eV, the mean ε₂, smoothed by 0.1 eV, has peaks of 9.3 at 2.8 eV and 13 at 3.8 eV.", "Light of 589 nm lies above the direct gap, so the index there is the real part of a complex one, which we haven't tested and which can change fast with the wavelength. The mean index rises by 0.5964 from 656 to 486 nm, for an Abbe number of 4.3, which doesn't count, since the crystal absorbs at or near those wavelengths.", "Sunlight (AM1.5G) offers 44.3 mA/cm² above the band gap of 1.10 eV, of which a film 500 nm thick on a mirror, with no reflection at its front, absorbs 29.3 by direct transitions. With only the radiative loss of a perfect absorber with that gap, a film's efficiency would be 21.3%.", "Spin–orbit coupling, which is left out, narrows the least direct gap by 0.39 eV, and may move the onsets by as much. The absorption at 589 nm could then be much stronger. A solar cell's efficiency could be far from this one."]}, "run_times": {"this_property": ["HSE06 single point with band energies (9 atoms, 48 k-points, bands at 6 k-points): 44 s on 16 vCPUs (Intel Xeon).", "r²SCAN+rVV10 single point with independent-particle optics (9 atoms, 108 k-points, 126 bands, k·p interpolation between the k-points): 1.7 min on 4 vCPUs (Intel Xeon).", "r²SCAN+rVV10 single point with independent-particle optics (9 atoms, 108 k-points, 1 k-point for the optics, 17 empty bands): 56 s on 4 vCPUs (Intel Xeon).", "Together these used 22 vCPU-minutes."]}}